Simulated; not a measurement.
{"formula": "CsLiYCl5", "space_group": "C2/c", "property": "orbital make-up of the electronic states", "method": {"name": "r²SCAN+rVV10, with Löwdin's projections of the states", "program": "our DFT code", "known_error": "In our tests on 61 crystals, our DFT code and VASP agreed within 0.05 eV on a centre and 1 point on a share nine times in ten, but another choice of orbitals often changes a share by 10 to 60% of itself, and typically moves a centre by 0.1 eV, or by 0.3 for an early metal's d and 0.7 for a metal's p."}, "notes": ["Our DFT code projects the states on free atoms' orbitals, made orthogonal by Löwdin's method, and our own script averages over energy, so counts and shares are approximate.", "A shell's centre is the mean energy of the middle 80% of its filled states, over all its element's atoms, and its marks are the means around their 10% and 90% points. Its count includes its share of the bonds, so a formally empty shell has one too.", "Energies are from the valence-band top, and states are counted down to −17 eV. A shell may have gaps between its marks, so its centre is a mean and needn't be a level. Weight in a distant band can pull a mark far out, and the centre too.", "The shares of the highest filled and the lowest empty state are means over any states that are degenerate with them. Those within 0.3 eV can differ, since a flatter band nearby can outweigh that state.", "The rest of the states lies in shells that aren't named, such as most elements' outer s, or in no orbital, as between the atoms. Most metals' empty p shells aren't projected on, so their neighbours' counts and shares take in part of that weight.", "The empty d shell of Cs isn't projected on, so the other atoms' shares take in part of that weight.", "The d shell of Y is wide enough to take in part of the neighbours' states, so its weight in the filled states can be too high.", "These states are calculated without spin–orbit coupling, which would split Cs 5p.", "The remaining notes are on the crystal's structure and ground state.", "The gap of a halide in r²SCAN+rVV10 is typically 25 to 35% too narrow, by our tests."], "values": {"filled_shells": {"Cs 5p": {"electrons_per_atom": 6.0, "centre_eV": -5.44, "lower_mark_eV": -5.5, "upper_mark_eV": -5.0}, "Y 4d": {"electrons_per_atom": 1.6, "centre_eV": null, "lower_mark_eV": null, "upper_mark_eV": -0.8}, "Cl 3p": {"electrons_per_atom": 5.6, "centre_eV": -0.97, "lower_mark_eV": -2.1, "upper_mark_eV": -0.2}}, "shares_within_0.3_eV_of_the_valence_band_top_percent": {"Cl 3p": 98, "the rest": 2}, "shares_within_0.3_eV_of_the_conduction_band_bottom_percent": {"Y 4d": 86, "Cl 3p": 7, "the rest": 7}, "shares_of_the_highest_filled_state_percent": {"Cl 3p": 98, "the rest": 2}, "shares_of_the_lowest_empty_state_percent": {"Y 4d": 88, "Cl 3p": 5, "the rest": 6}}, "structure": {"cell": {"a": 8.801, "b": 12.08, "c": 9.886, "beta": 110.43}, "sites": [["Cs", "4e", 0, 0.3487, 0.25], ["Li", "4e", 0, 0.6896, 0.25], ["Y", "4a", 0, 0, 0], ["Cl", "4e", 0, 0.0718, 0.25], ["Cl", "8f", 0.0987, 0.1994, 0.6004], ["Cl", "8f", 0.1997, 0.4253, 0.9312]], "relaxed_in": "r²SCAN+rVV10", "starting_structure": "a calculated one from the Alexandria database"}, "ground_state": {"method": "r²SCAN+rVV10", "program": "our DFT code", "energy_above_hull_meV_per_atom": 59, "magnetic_order": "none"}, "notes_on_the_results": {"notes": ["Part of Y 4d lies far down, among the s bands, which pull its lower mark down to −13.2 eV, and can pull its centre too, which comes out at −3.19 eV, so neither is given as a value.", "The highest energy at which Cs 5p holds most of the states is −5.34 eV, and the next band begins 2.20 eV above that."]}, "run_times": {"this_property": ["Our DFT code, r²SCAN+rVV10 single point with density of states (16 atoms, 48 k-points, 384-point k-mesh for the density of states): 60 s on 16 vCPUs (Intel Xeon)."]}}